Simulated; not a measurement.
{"formula": "Ba5Nb2O10", "space_group": "Cmc2_1", "property": "surface energy and band edges", "of": {"face": "(0 0 1)", "terminations": ["half a plane of O, with Ba at 0.39 Å and O at 1.95 Å beneath it as cut", "half a plane of O, with Ba at 0.43 Å and 2 O at 2.02 Å beneath it as cut"]}, "method": {"name": "r²SCAN on a slab, with HSE06 for the band edges that are marked so", "program": "dft", "known_error": "We haven't tested such a face's values against measurement."}, "notes": ["The cut leaves half of one plane on each side, and a face that ends in a whole plane can have very different values.", "The cut breaks 23.4 Ba–O (2.56 to 3.24 Å) bonds per nm², for the two new faces together.", "The slab's two sides differ, so its energy and stress are their means, and any pair of numbers is in the order of the terminations.", "The slab is bare and stoichiometric. A learned potential (PET-OMat) chose its cut and starting positions, from which r²SCAN relaxed it, with its middle held. A reconstruction may have been missed.", "The remaining notes are on the crystal's structure and ground state.", "In a wide-gap oxide of Ti, V, Nb, Ta, Mo or W, the gap in r²SCAN is typically 0 to 15% below the measured edge of absorption, by our tests."], "caution": "Some of these results are doubtful; see the notes after them.", "structure": {"cell": {"a": 6.045, "b": 10.603, "c": 18.197}, "sites": [["Ba", "4a", 0, 0.0038, 0], ["Ba", "4a", 0, 0.0047, 0.2302], ["Ba", "4a", 0, 0.3111, 0.3874], ["Ba", "4a", 0, 0.3245, 0.6139], ["Ba", "4a", 0, 0.3477, 0.8425], ["Nb", "4a", 0, 0.3356, 0.0355], ["Nb", "4a", 0, 0.3407, 0.1967], ["O", "4a", 0, 0.071, 0.366], ["O", "4a", 0, 0.193, 0.1272], ["O", "4a", 0, 0.4769, 0.9734], ["O", "4a", 0, 0.4874, 0.7332], ["O", "8b", 0.2218, 0.407, 0.1109], ["O", "8b", 0.2289, 0.2373, 0.9904], ["O", "8b", 0.2398, 0.2847, 0.2549]], "relaxed_in": "r²SCAN", "starting_structure": "a calculated one from the Alexandria database", "slab": {"atoms": 136, "thickness_A": 36.4, "surface_cell": {"a": 6.1, "b": 10.5, "gamma": 89.4}}}, "values": {"mean_surface_energy_J_per_m2": 0.54, "ionisation_energy_eV": null, "electron_affinity_eV": null, "mean_tensile_surface_stress_averaged_over_directions_N_per_m": 0.2, "outer_atoms_move_out_from_slab_middle_A": [{"O": -0.3}, {"O": -0.33}]}, "ground_state": {"method": "r²SCAN", "program": "dft", "energy_above_hull_meV_per_atom": 17, "magnetic_order": "none"}, "notes_on_the_results": {"notes": ["Once relaxed, the slab seems to have an electric field inside, which tilts its levels from one face to the other. So its levels are unreliable, and aren't given as values.", "Relaxing forms new Ba–O bonds of 2.40 Å in place of severed ones.", "It moves Ba atoms by up to 1.0 Å, so the values are of a face that has rearranged, and may no longer end as it was cut.", "Relaxed in a learned potential, the crystal itself gains a little by distorting, which may have lowered this surface energy by up to 0.03 J/m².", "The surface stress isn't converged with thickness: a thinner slab gives 0.5 N/m."]}, "run_times": {"this_property": ["The learned potential PET-OMat, first guess at the structure, which DFT may not use (34 atoms): 10 s on 4 vCPUs (Intel Xeon).", "The learned potential PET-OMat, screening and relaxations of candidate slabs, 4 runs: from 3.4 min (at most 128 atoms, 1 face) to 15 min (at most 128 atoms, 9 faces) on 16 vCPUs (AMD EPYC), summing to 27 min.", "r²SCAN single point, 16 runs: from 13 s (68 atoms, 4 k-points, cell with vacuum) to 4.8 min (68 atoms, 216 k-points) on 16 vCPUs, summing to 22 min.", "r²SCAN single point (136 atoms, 54 k-points, cell with vacuum): 4.9 min on 32 vCPUs (AMD EPYC).", "r²SCAN single point, 4 runs: from 62 s (68 atoms, 2 k-points, cell with vacuum) to 81 s (34 atoms, 40 k-points) on 4 vCPUs (Intel Xeon), summing to 4.8 min.", "r²SCAN relaxation in a fixed cell, 10 runs (cell with vacuum): from 27 s (68 atoms, 3 k-points, 8 steps) to 2.6 min (136 atoms, 6 k-points, 9 steps) on 16 vCPUs, summing to 12 min.", "r²SCAN single point with band energies, 5 runs (8 k-points, cell with vacuum): from 1.8 min (102 atoms, bands at 10 k-points) to 6.8 min (136 atoms, bands at 17 k-points) on 16 vCPUs, summing to 20 min.", "r²SCAN single point with band energies, 2 runs (34 atoms, bands at 1 k-point): 22 s (9 k-points) and 26 s (12 k-points) on 4 vCPUs (Intel Xeon).", "HSE06 single point with band energies (34 atoms, 9 k-points, bands at 4 k-points): 57 s on 16 vCPUs (Intel Xeon).", "HSE06 single point, 5 runs (68 atoms, cell with vacuum): from 88 s to 2.1 min (both of those: 2 k-points) on 16 vCPUs (Intel Xeon), summing to 9.0 min.", "Together these used 27 vCPU-hours.", "These runs were for 5 cuts of its faces together."]}}